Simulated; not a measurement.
{"material": "amorphous Al₂Ti₂O₇ on SiGe₃", "family": "amorphous insulators on silicon, germanium and other cubic channels", "design": {"channel": "SiGe3", "host": "Al", "guest": "Ti", "share": 0.5, "nitrogen": 0}, "what": "one cell of amorphous Al₂Ti₂O₇", "formula": "Al20Ti20O70", "method": "Quenched from the melt with the learned potential PET-MAD, which also gave the vibrations, and relaxed with its cell in r²SCAN (our DFT code). The gap with vibrations is from one snapshot, so its difference from the gap at rest is noisy. A gap is at Γ. It passes over one filled level for every 20 anions, and up to as many empty ones that are spread over fewer than ten atoms. The optical permittivity is from r²SCAN in VASP.", "check_against_measurements": {"summary": "This method failed its check, against internal photoemission from one group on 12 channels and photoemission from seven groups on silicon. Between channels, a change in the insulator's conduction edge over the channel's valence edge was 0.68 eV off (root mean square), where 0.5 was allowed and predicting no change gives 0.70. A change of insulator was 0.69 eV off for electrons, against 0.64, and 0.87 for holes, against 0.92. Without silica, both were about twice as far off as predicting no change. Against internal photoemission, the conduction edges of insulators other than silica lay 0.5 eV too low on silicon, on average, and 0.5 eV too high on germanium. Barriers for holes were 0.7 eV too high on average, and Al₂O₃'s and HfO₂'s on silicon 0.9 to 2.3 eV too high. Nine of the alloy channels weren't compared, SiGe among them. The channel's gap, which the barrier for electrons subtracts, is unchecked, as are the density, the permittivity and the bonds.", "properties": {}}, "caveats": ["By our own rule, a cell is partly crystallised if its cations' strongest Bragg peak is over half a perfect crystal's. Glassy ones have 0.15 to 0.4 of it, and some lie between.", "The hybrid's gaps of these glasses can miss those of real films by about 2 eV either way. Silica's is 9.9 eV against a measured 8.9 (Afanas'ev and Stesmans, 2000)."], "quench_ps": 13.8, "partly_crystallised": false, "density_g_cm3": 3.192, "optical_permittivity_zz": 3.682, "gap_ev": {"r2scan": 3.487, "hse06": 4.737, "dielectric_dependent_pbe0": 5.729, "dielectric_dependent_pbe0_with_vibrations": 5.547}, "cations": {"Al": {"anions_around": 4.65, "median_bond_angstrom": 1.82}, "Ti": {"anions_around": 5.3, "median_bond_angstrom": 1.901}}, "largest_force_left_ev_angstrom": 0.045, "structure_from_learned_potential": {"lattice_angstrom": [[11.147, 0.0, 0.0], [0.0, 11.147, 0.0], [0.0, 0.0, 11.147]], "sites_fractional": [["O", 0.0424, 0.7639, 0.77], ["Ti", 0.7727, 0.9365, 0.1063], ["O", 0.5348, 0.0263, 0.2658], ["O", 0.4696, 0.6709, 0.8469], ["O", 0.2515, 0.7141, 0.8875], ["Ti", 0.684, 0.6677, 0.078], ["Ti", 0.0306, 0.0414, 0.0375], ["Ti", 0.5475, 0.8623, 0.2932], ["Ti", 0.3177, 0.3693, 0.0563], ["O", 0.8481, 0.9625, 0.4793], ["Al", 0.3449, 0.5747, 0.5529], ["O", 0.0967, 0.1248, 0.169], ["O", 0.1618, 0.3358, 0.0542], ["O", 0.9449, 0.5432, 0.917], ["O", 0.8226, 0.8752, 0.7131], ["O", 0.5122, 0.0942, 0.0188], ["Al", 0.9592, 0.5703, 0.0735], ["O", 0.5009, 0.6417, 0.5668], ["O", 0.0357, 0.3326, 0.6449], ["O", 0.0418, 0.6118, 0.209], ["Al", 0.3031, 0.8569, 0.1536], ["Al", 0.1253, 0.037, 0.5505], ["Al", 0.3142, 0.1895, 0.812], ["O", 0.7931, 0.3337, 0.5915], ["O", 0.7474, 0.0321, 0.9768], ["O", 0.1504, 0.8687, 0.2049], ["O", 0.3924, 0.494, 0.694], ["Al", 0.7607, 0.3968, 0.0785], ["O", 0.1475, 0.4791, 0.789], ["O", 0.696, 0.0793, 0.5813], ["Ti", 0.8036, 0.2044, 0.2458], ["Al", 0.1282, 0.7742, 0.6345], ["O", 0.5631, 0.6769, 0.3172], ["O", 0.1935, 0.1747, 0.5164], ["O", 0.7471, 0.7884, 0.9766], ["Ti", 0.9785, 0.4665, 0.7872], ["O", 0.6906, 0.1913, 0.3821], ["Al", 0.4377, 0.1066, 0.1677], ["O", 0.9895, 0.0733, 0.6309], ["O", 0.7775, 0.0301, 0.2506], ["Al", 0.8496, 0.7212, 0.6425], ["O", 0.9377, 0.9173, 0.1072], ["O", 0.4428, 0.3333, 0.3663], ["O", 0.3082, 0.019, 0.198], ["Ti", 0.2808, 0.5647, 0.8022], ["Al", 0.8373, 0.0161, 0.6412], ["Al", 0.9145, 0.6179, 0.3048], ["Al", 0.7152, 0.8303, 0.8248], ["O", 0.6153, 0.8859, 0.4381], ["O", 0.3441, 0.5813, 0.3886], ["O", 0.7061, 0.693, 0.7452], ["Ti", 0.5972, 0.3299, 0.4088], ["O", 0.9088, 0.5023, 0.4075], ["Al", 0.6165, 0.6374, 0.4581], ["Ti", 0.9991, 0.2048, 0.7437], ["O", 0.1578, 0.3533, 0.2892], ["O", 0.7004, 0.5242, 0.0106], ["O", 0.9795, 0.1017, 0.8969], ["O", 0.9234, 0.4147, 0.1135], ["O", 0.988, 0.7707, 0.5504], ["O", 0.8992, 0.5615, 0.6681], ["O", 0.0208, 0.7214, 0.0258], ["O", 0.3891, 0.2535, 0.1491], ["Ti", 0.5614, 0.6103, 0.73], ["Al", 0.0284, 0.7763, 0.177], ["O", 0.2585, 0.4278, 0.5141], ["O", 0.7074, 0.3382, 0.2155], ["O", 0.3908, 0.8135, 0.2817], ["O", 0.5775, 0.2309, 0.7772], ["O", 0.1893, 0.9129, 0.6108], ["Ti", 0.3025, 0.4155, 0.3431], ["O", 0.2391, 0.6591, 0.6363], ["Al", 0.3882, 0.6796, 0.9883], ["Ti", 0.4086, 0.6377, 0.2373], ["O", 0.3993, 0.8573, 0.0203], ["O", 0.9391, 0.2512, 0.3071], ["Ti", 0.0468, 0.303, 0.1824], ["O", 0.6084, 0.4594, 0.7353], ["O", 0.9187, 0.3176, 0.847], ["O", 0.6642, 0.8323, 0.1762], ["O", 0.3526, 0.479, 0.1923], ["Ti", 0.7028, 0.0244, 0.4228], ["O", 0.5138, 0.6511, 0.0945], ["O", 0.8881, 0.1845, 0.0885], ["Al", 0.6918, 0.2234, 0.6579], ["O", 0.8103, 0.1427, 0.7539], ["Ti", 0.4652, 0.9654, 0.9144], ["O", 0.2946, 0.6951, 0.1254], ["O", 0.3567, 0.0427, 0.8302], ["O", 0.5666, 0.2918, 0.5639], ["O", 0.5846, 0.9151, 0.8242], ["O", 0.6584, 0.4807, 0.4423], ["Ti", 0.2019, 0.3022, 0.6088], ["Al", 0.1624, 0.0162, 0.2652], ["Ti", 0.1103, 0.7904, 0.9082], ["Al", 0.5487, 0.2295, 0.9328], ["O", 0.1619, 0.1999, 0.7735], ["Al", 0.9673, 0.873, 0.4312], ["O", 0.9362, 0.7795, 0.3115], ["O", 0.0835, 0.9849, 0.401], ["O", 0.3542, 0.2693, 0.6824], ["O", 0.395, 0.2828, 0.9186], ["O", 0.7604, 0.6669, 0.5165], ["Ti", 0.8153, 0.4828, 0.5349], ["Al", 0.4915, 0.3532, 0.6957], ["O", 0.1387, 0.9432, 0.9693], ["O", 0.6942, 0.2807, 0.9812], ["Ti", 0.8213, 0.1734, 0.9292], ["O", 0.8214, 0.6262, 0.1712], ["O", 0.3367, 0.5145, 0.954]]}, "structure_after_r2scan": {"lattice_angstrom": [[10.972, -0.049, 0.658], [-0.049, 11.135, -0.09], [0.658, -0.09, 11.183]], "sites_fractional": [["O", 0.047, 0.7679, 0.7923], ["Ti", 0.7904, 0.9497, 0.1069], ["O", 0.5452, 0.0458, 0.2286], ["O", 0.4631, 0.6774, 0.8403], ["O", 0.2407, 0.7216, 0.9045], ["Ti", 0.6736, 0.6603, 0.0986], ["Ti", 0.0323, 0.0498, 0.0153], ["Ti", 0.5492, 0.895, 0.281], ["Ti", 0.3154, 0.3878, 0.0579], ["O", 0.8586, 0.9286, 0.4965], ["Al", 0.3535, 0.5841, 0.5575], ["O", 0.078, 0.1123, 0.1501], ["O", 0.1587, 0.3587, 0.1033], ["O", 0.9154, 0.559, 0.9254], ["O", 0.8397, 0.8735, 0.7268], ["O", 0.4988, 0.0884, 0.9907], ["Al", 0.9371, 0.5634, 0.0824], ["O", 0.509, 0.6526, 0.5486], ["O", 0.0473, 0.3463, 0.6421], ["O", 0.0368, 0.5556, 0.2175], ["Al", 0.3093, 0.87, 0.1584], ["Al", 0.1324, 0.0443, 0.5402], ["Al", 0.3049, 0.1925, 0.8031], ["O", 0.8055, 0.3156, 0.5941], ["O", 0.7401, 0.985, 0.9538], ["O", 0.1479, 0.8751, 0.1849], ["O", 0.402, 0.5078, 0.6995], ["Al", 0.7443, 0.3737, 0.0929], ["O", 0.1369, 0.4942, 0.8048], ["O", 0.7035, 0.0665, 0.5983], ["Ti", 0.8128, 0.1815, 0.257], ["Al", 0.1313, 0.7827, 0.6479], ["O", 0.5728, 0.6601, 0.2924], ["O", 0.2153, 0.1768, 0.509], ["O", 0.7269, 0.7409, 0.9637], ["Ti", 0.9631, 0.4856, 0.7908], ["O", 0.7002, 0.1658, 0.3969], ["Al", 0.4419, 0.1215, 0.1471], ["O", 0.9888, 0.0863, 0.6243], ["O", 0.8099, 0.0033, 0.2763], ["Al", 0.8491, 0.7227, 0.6292], ["O", 0.942, 0.9044, 0.0451], ["O", 0.4471, 0.3221, 0.3638], ["O", 0.3076, 0.0372, 0.1949], ["Ti", 0.2703, 0.5802, 0.8088], ["Al", 0.8438, 0.0098, 0.6499], ["Al", 0.8937, 0.619, 0.3309], ["Al", 0.715, 0.8323, 0.8373], ["O", 0.6011, 0.9004, 0.4287], ["O", 0.3432, 0.5946, 0.3965], ["O", 0.6991, 0.7119, 0.717], ["Ti", 0.6015, 0.3139, 0.4003], ["O", 0.9081, 0.4783, 0.4051], ["Al", 0.6282, 0.6262, 0.4297], ["Ti", 0.987, 0.2222, 0.7394], ["O", 0.1627, 0.37, 0.3346], ["O", 0.6748, 0.5044, 0.0606], ["O", 0.965, 0.1302, 0.8952], ["O", 0.9014, 0.4052, 0.1141], ["O", 0.0046, 0.7604, 0.5592], ["O", 0.8859, 0.5622, 0.6608], ["O", 0.0385, 0.6945, 0.056], ["O", 0.4449, 0.2763, 0.1082], ["Ti", 0.5577, 0.6269, 0.7083], ["Al", 0.1053, 0.7145, 0.1917], ["O", 0.2803, 0.4381, 0.5306], ["O", 0.698, 0.3025, 0.2327], ["O", 0.3983, 0.8259, 0.2739], ["O", 0.5724, 0.2671, 0.7885], ["O", 0.1867, 0.9185, 0.5986], ["Ti", 0.3123, 0.4219, 0.3589], ["O", 0.247, 0.6706, 0.6527], ["Al", 0.3779, 0.6885, 0.9895], ["Ti", 0.4119, 0.6428, 0.24], ["O", 0.3895, 0.8572, 0.0141], ["O", 0.9426, 0.2545, 0.3006], ["Ti", 0.0377, 0.3844, 0.2378], ["O", 0.6301, 0.4805, 0.6785], ["O", 0.901, 0.3395, 0.8369], ["O", 0.6739, 0.8405, 0.1709], ["O", 0.3605, 0.483, 0.2008], ["Ti", 0.7247, 0.0048, 0.4407], ["O", 0.4986, 0.6653, 0.0862], ["O", 0.8377, 0.1221, 0.0931], ["Al", 0.686, 0.2163, 0.6629], ["O", 0.7992, 0.1432, 0.7608], ["Ti", 0.4499, 0.9643, 0.8913], ["O", 0.2726, 0.6967, 0.1511], ["O", 0.3623, 0.0493, 0.8009], ["O", 0.5761, 0.2795, 0.5634], ["O", 0.583, 0.9107, 0.8098], ["O", 0.659, 0.4672, 0.433], ["Ti", 0.2129, 0.3006, 0.6094], ["Al", 0.1472, 0.0231, 0.246], ["Ti", 0.0905, 0.8017, 0.9333], ["Al", 0.5211, 0.2445, 0.9476], ["O", 0.155, 0.206, 0.7623], ["Al", 0.9956, 0.8574, 0.4351], ["O", 0.9948, 0.7484, 0.3225], ["O", 0.0908, 0.9876, 0.3965], ["O", 0.3599, 0.2828, 0.6822], ["O", 0.3572, 0.2804, 0.9208], ["O", 0.7793, 0.6682, 0.4694], ["Ti", 0.8041, 0.4638, 0.5462], ["Al", 0.4993, 0.3682, 0.6869], ["O", 0.1506, 0.9603, 0.9381], ["O", 0.6833, 0.2633, 0.9903], ["Ti", 0.7911, 0.1417, 0.9283], ["O", 0.8188, 0.6318, 0.1934], ["O", 0.3275, 0.5242, 0.9634]]}, "run_times": ["r²SCAN and HSE06 on the channel's crystal in our DFT code (8 atoms): 227 s on 16 vCPUs (AMD EPYC).", "melt, quench and vibrations of the glass with PET-MAD, 6 runs (110 atoms): 818 to 1,363 s each on 4 vCPUs (Intel Xeon).", "r²SCAN relaxation of the glass in our DFT code, 6 runs (110 atoms): 114 to 442 s each on 16 vCPUs (AMD EPYC, Intel Xeon).", "levels of the glass in our DFT code, once with HSE06 and twice with dielectric-dependent PBE0, 6 runs (110 atoms): 258 to 387 s each on 16 vCPUs (AMD EPYC, Intel Xeon).", "melt and quench of the insulator on the channel with PET-MAD, 10 runs (236 atoms): 584 to 3,032 s each on 16 vCPUs (AMD EPYC, Intel Xeon).", "r²SCAN relaxation of the stack in our DFT code, 10 runs (236 atoms): 158 to 423 s each on 16 vCPUs (AMD EPYC, Intel Xeon)."]}